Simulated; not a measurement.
{"formula": "La12Ni6Au", "space_group": "Im-3", "property": "plasma frequency and Fermi velocity", "method": {"name": "r²SCAN", "program": "The DFT code and BoltzTraP2 26.3.1", "known_error": "In our tests on 28 metals, its plasma frequencies missed the measured ones by 13% in the median and were mostly too high, most of all in the magnets Fe and FeSn, at 1.7 and 2.6 times the measured."}, "notes": ["BoltzTraP2 interpolated the bands from 1269 irreducible k-points. The sums over the Fermi surface are at 300 K, without spin–orbit coupling. The plasma frequency is Drude's, unscreened. All electrons are taken to have one mean free path λ, which isn't calculated. Correlations that make electrons heavier are left out."], "values": {"plasma_frequency_eV": 2.08, "rms_fermi_velocity_1e5_m_per_s": 2.36, "resistivity_times_mean_free_path_1e-16_ohm_m2": 29.2}, "structure": {"cell": {"a": 10.099}, "sites": [["La", "24g", 0, 0.1823, 0.3067], ["Ni", "12e", 0.1278, 0, 0.5], ["Au", "2a", 0, 0, 0]], "relaxed_in": "r²SCAN", "starting_structure": "a calculated one from the Alexandria database"}, "ground_state": {"method": "r²SCAN", "program": "dft", "energy_above_hull_meV_per_atom": 4, "magnetic_order": "none"}, "notes_on_the_results": {"notes": ["On their own k-mesh, these sums have 0.81 states per eV and atom at the Fermi level."]}, "run_times": {"this_property": ["r²SCAN single point with band energies, 12 runs (19 atoms, 5×5×5 k-mesh): from 12 s (bands at 18 k-points) to 3.2 min (bands at 634 k-points) on 16 vCPUs, summing to 15 min.", "BoltzTraP2, band interpolation and Boltzmann transport, 6 runs (19 atoms): from 3 s (15 bands, 18 irreducible k-points) to 20 s (15 bands, 1,269 irreducible k-points) on 4 vCPUs (AMD EPYC), summing to 40 s.", "Together these used 4.0 vCPU-hours."]}}